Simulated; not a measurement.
{"what": "The passage of one Mo atom through monolayer 1H-MoS₂ with two S vacancies, one in each face and as close as they can be, at 6% biaxial tension.", "series": ["Metals through monolayer 1H-MoS₂ with two S vacancies, one in each face and as close as they can be, at 6% biaxial tension (the metal changes)", "Mo through monolayer 1H-MoS₂ with two S vacancies, one in each face and as close as they can be, under biaxial tension (the strain changes)"], "method": "Plane-wave PAW DFT in our DFT code, with a smooth cutoff about 450 eV, Gaussian smearing of 0.01 eV, a dipole correction and a search for lower electronic states at each minimum and top. Structures, and every value that names no other method, are from r²SCAN+rVV10 on Γ alone, at its own lattice constant. The values of HSE06+rVV10, rev-vdW-DF2, RPBE are single points at those structures, and not their own minima or saddles. HSE06's rVV10 has our DFT code's own fitted damping. RPBE has no dispersion. Each value under energies includes the change that r²SCAN+rVV10 gave on a Γ-centred 3×3 k-mesh. The periodic cell is neutral, with one guest, and the sheet free-standing, with no substrate, metal film or field. Energies are static, with no zero-point or thermal terms, and with collinear spin and no spin–orbit coupling.", "search": "The learned potential PET-MAD-S 1.6 proposed the structures: it dropped the atom on up to ten spots of each face (or of one, where they're alike) and put it at 16 random places in the sheet, all within 2.5 Å of the defect's middle, and relaxed 13 ways through, of which 1 had its minima relaxed in DFT. The minima and tops given here were then relaxed in r²SCAN+rVV10, with every atom free and the cell fixed, the tops by a climbing elastic band. The atom was also dropped into the widest channel in r²SCAN+rVV10 itself. The path is the lowest over all those hops, which may be joined through copies by symmetry. Hops that looked far lower than the highest weren't climbed. No path was tried on which the atom stays behind in place of one of the sheet's, so a lower route may exist.", "lab_check": "The barriers are unchecked, as we found no measured one for a metal's passage through a known opening. Against related measurements, mostly on supported sheets or bulk crystals, r²SCAN+rVV10 missed two of our marks. Taking a top under the free atom's energy plus 0.3 eV as passable, it gave 4 of 5 reported outcomes (3 of them inferred with DFT's help), but not the only one that was blocked, Au at bilayer silica. For K on graphene it gave a binding 46% (0.46 eV) stronger, and a height just over 7% lower, than those on graphite, against marks of 25% and 7%. It met our marks on 6 bond lengths in graphene's holes (1.2% off on average; 4 are EXAFS fits of N-doped carbon powders) and on adatoms' sites and magnetism (5 of 6 right, but not Co's site).", "known_errors": "The search can miss a lower path or minimum. A second one, with other random starts and twice the effort, moved 5 of 58 random cases' barriers by over 0.1 eV: one down by 0.4 eV (53%), and four up by 8 to 14%. Another learned potential led DFT to a barrier over 0.1 eV lower in 2 of 27 (by 4 to 5%), and to such a deeper minimum in 1 of 28 (by 7% of its binding). Cells about twice as large moved 10 barriers by 0.05 eV on average (1.5% of their mean, but 45% of the smallest), and their binding energies by up to 7%, though the cases that depend most on the k-mesh weren't among them. In 4 cases VASP, on the same structures, differed by up to 0.02 eV in the barrier (at most 8%) and up to 0.13 eV in the binding energy (29% of that one).", "definitions": "A minimum counts if the guest has pulled none of the sheet's atoms from its place and lies within 3.3 Å of the defect's axis, or else only where no other was found. A landing is the lowest such one that an atom dropped from that side relaxed into, which can lie within the sheet, or at which the proposed paths stopped at over 2.1 Å from the middle on that side, if the way from there has the same top. A barrier is the path's top over that landing, so it leaves out the energy to get away again afterwards. The binding energy is the free atom's and the empty sheet's, less that of the deepest minimum that counts, which needn't lie on the path. A height is over the sheet's middle plane, as that lies about the atom. The solid metal is bcc Mo.", "empty_sheet": {"cell": "Mo27S52", "unstrained_lattice_constant_A": 3.172, "faces_are_alike": true, "widest_straight_channel_radius_to_the_nuclei_A": 1.88, "cell_moment_muB": {"r²SCAN+rVV10": 0.0, "HSE06+rVV10": 0.0, "rev-vdW-DF2": 0.0, "RPBE": 0.0}, "highest_filled_and_lowest_empty_level_from_the_upper_vacuum_eV": {"r²SCAN+rVV10": [-5.77, -5.45], "HSE06+rVV10": [-6.1, -5.48]}, "about": "This is the lowest form that was found from starts near the plain cut. One whose atoms have hopped to other sites could be lower.", "largest_move_as_the_opening_relaxed_A": 0.12}, "free_atom_moment_muB": {"r²SCAN+rVV10": 6.0, "HSE06+rVV10": 6.0, "rev-vdW-DF2": 6.0, "RPBE": 6.0}, "outcome": "In r²SCAN+rVV10 the cell's moment is 0 μB at the upper landing and 2 at the top, so the barrier assumes that the spin changes freely on the way. In r²SCAN+rVV10 the opening holds the atom 3.3 eV more tightly than the perfect sheet does, so getting away costs more than passing.", "energies": {"barrier_from_above_eV": {"r²SCAN+rVV10": 1.16, "HSE06+rVV10": 1.29, "rev-vdW-DF2": 0.93, "RPBE": 1.18}, "binding_energy_eV": {"r²SCAN+rVV10": 5.33, "HSE06+rVV10": 5.78, "rev-vdW-DF2": 5.73, "RPBE": 4.51}, "top_over_the_free_atom_eV": {"r²SCAN+rVV10": -4.16, "HSE06+rVV10": -4.5, "rev-vdW-DF2": -4.81, "RPBE": -3.33}, "deepest_minimum_over_the_solid_metal_eV": {"r²SCAN+rVV10": 0.66}, "top_over_the_solid_metal_eV": {"r²SCAN+rVV10": 1.83}, "deepest_minimum_over_an_adatom_on_the_perfect_sheet_eV": {"r²SCAN+rVV10": -3.27, "HSE06+rVV10": -3.4, "rev-vdW-DF2": -3.49, "RPBE": -3.14}, "top_over_an_adatom_on_the_perfect_sheet_eV": {"r²SCAN+rVV10": -2.11, "HSE06+rVV10": -2.12, "rev-vdW-DF2": -2.57, "RPBE": -1.96}}, "agreement": {"barrier_from_above": "The 4 functionals span 0.36 eV (31% of r²SCAN+rVV10's value), and agree on the sign.", "binding_energy": "The 4 functionals span 1.27 eV (24% of r²SCAN+rVV10's value), and agree on the sign.", "top_over_the_free_atom": "The 4 functionals span 1.48 eV (36% of r²SCAN+rVV10's value), and agree on the sign."}, "rates": {"about": "log₁₀ of the passages a second of an atom at the upper landing, by Arrhenius's law with an assumed, and not calculated, attempt frequency of 10¹³ per second. It leaves out getting away on the far side, and the atom's leaving by easier ways.", "at_100_C": {"r²SCAN+rVV10": -2.7, "HSE06+rVV10": -4.4, "rev-vdW-DF2": 0.4, "RPBE": -2.9, "spread_in_decades": 4.9}, "at_400_C": {"r²SCAN+rVV10": 4.3, "HSE06+rVV10": 3.3, "rev-vdW-DF2": 6.0, "RPBE": 4.2, "spread_in_decades": 2.7}}, "landing_from_above": {"height_A": 1.27, "nearest_neighbours_A": {"Mo": [2.46, 2.47, 2.47]}, "guest_hirshfeld_moment_muB": 0.5, "guest_bader_charge_e": 0.19, "largest_move_of_a_sheet_atom_A": 0.29, "cell_moment_muB": {"r²SCAN+rVV10": 0.0, "HSE06+rVV10": 0.0, "rev-vdW-DF2": 2.0, "RPBE": 2.0}, "about_the_moments": "On the finer k-mesh r²SCAN+rVV10 gives the cell 2.0 μB, so these moments, and the splitting of any levels, come partly from the coarser one.", "highest_filled_and_lowest_empty_level_from_the_upper_vacuum_eV": {"r²SCAN+rVV10": [-5.51, -5.28], "HSE06+rVV10": [-5.91, -5.26]}}, "top_of_the_path": {"height_A": 0.0, "nearest_neighbours_A": {"Mo": [2.37, 2.37, 2.37]}, "guest_hirshfeld_moment_muB": 0.33, "guest_bader_charge_e": 0.2, "largest_move_of_a_sheet_atom_A": 0.52, "cell_moment_muB": {"r²SCAN+rVV10": 2.0, "HSE06+rVV10": 0.0, "rev-vdW-DF2": 2.0, "RPBE": 2.0}, "highest_filled_and_lowest_empty_level_from_the_upper_vacuum_eV": {"r²SCAN+rVV10": [-5.77, -5.59], "HSE06+rVV10": [-6.11, -5.58]}, "energy_of_bending_the_sheet_alone_eV": 0.57}, "path": {"about": "From above to below, in r²SCAN+rVV10, without the finer mesh. Energies count from the landing from above, and the images' include the smearing's entropy.", "steps": [{"minimum_eV": 0.0, "height_A": 1.27, "nearest_neighbours_A": {"Mo": [2.46, 2.47, 2.47]}}, {"hop": "climbed", "top_eV": 1.1, "images_height_A": [1.27, 0.8, 0.0, -0.8, -1.27], "images_eV": [0.0, 0.61, 1.1, 0.57, 0.0], "images_cell_moment_muB": [0.0, 0.0, 2.0, 0.0, 0.0]}, {"minimum_eV": 0.0, "height_A": -1.27, "nearest_neighbours_A": {"Mo": [2.46, 2.47, 2.47]}}], "crosses_this_far_from_the_axis_A": 0.0}, "structures": {"about": "Cartesian positions in Å, from r²SCAN+rVV10, of the guest and of 24 of the sheet's atoms about its way.", "cell": [[15.132, 8.737, 0.0], [-15.132, 8.737, 0.0], [0.0, 0.0, 17.0]], "empty": ["Mo 3.30 -1.90 0.00", "Mo 1.60 0.91 0.00", "S 3.27 0.02 1.50", "S 3.27 0.02 -1.50", "Mo 5.02 0.98 0.00", "Mo -1.61 0.93 0.00", "Mo -3.36 3.86 0.00", "S -1.65 2.82 1.50", "S -1.65 2.82 -1.50", "Mo 0.00 3.81 0.00", "S 1.65 2.81 1.50", "S 1.65 2.81 -1.50", "Mo 3.35 3.85 0.00", "Mo -1.66 -4.83 0.00", "Mo -3.30 -1.90 0.00", "S -1.61 -2.84 1.50", "S -1.61 -2.84 -1.50", "Mo 1.66 -4.83 0.00", "Mo 0.01 -1.84 0.00", "S 1.62 -2.84 1.50", "S 1.62 -2.84 -1.50", "Mo -5.02 0.98 0.00", "S -3.27 0.02 1.50", "S -3.27 0.02 -1.50"], "landing_from_above": ["Mo -0.06 -0.03 1.26", "Mo 3.39 -1.96 0.01", "Mo 1.80 1.04 0.02", "S 3.38 -0.01 1.52", "S 3.39 -0.03 -1.51", "Mo 5.07 0.97 0.00", "Mo -1.82 1.10 -0.04", "Mo -3.37 3.94 -0.02", "S -1.70 2.96 1.50", "S -1.67 3.02 -1.54", "Mo 0.00 3.92 0.01", "S 1.69 2.94 1.52", "S 1.67 2.95 -1.51", "Mo 3.38 3.91 0.00", "Mo -1.71 -4.89 -0.02", "Mo -3.42 -1.97 0.00", "S -1.68 -2.92 1.49", "S -1.72 -2.94 -1.52", "Mo 1.72 -4.90 -0.02", "Mo 0.05 -2.13 -0.03", "S 1.72 -2.96 1.50", "S 1.77 -2.96 -1.54", "Mo -5.08 0.96 -0.02", "S -3.37 0.00 1.48", "S -3.41 -0.02 -1.52"], "top_of_the_path": ["Mo 0.00 0.00 0.00", "Mo 3.40 -1.96 0.00", "Mo 2.05 1.18 0.00", "S 3.48 -0.02 1.53", "S 3.48 -0.02 -1.53", "Mo 5.15 0.95 0.00", "Mo -2.05 1.18 -0.01", "Mo -3.40 3.99 0.00", "S -1.72 3.02 1.53", "S -1.72 3.03 -1.53", "Mo 0.00 3.92 0.00", "S 1.72 3.02 1.53", "S 1.72 3.02 -1.53", "Mo 3.40 3.99 0.00", "Mo -1.76 -4.94 0.00", "Mo -3.40 -1.96 0.00", "S -1.76 -3.00 1.53", "S -1.76 -3.00 -1.53", "Mo 1.76 -4.94 0.00", "Mo 0.00 -2.36 0.00", "S 1.76 -3.01 1.53", "S 1.76 -3.00 -1.53", "Mo -5.15 0.95 0.00", "S -3.48 -0.02 1.53", "S -3.48 -0.02 -1.53"]}, "run_times": ["relaxation with r²SCAN+rVV10 in our DFT code (3 atoms): 6 s on 8 vCPUs (AMD EPYC).", "starting structures, relaxed by the learned potential PET-MAD-S 1.6 (79 atoms): 60 s on 4 vCPUs (AMD EPYC).", "r²SCAN+rVV10 relaxations in our DFT code, with searches for lower electronic states, 18 runs (79 to 80 atoms): 336 to 1,759 s each on 16 vCPUs (AMD EPYC).", "a search for resting places and paths, by the learned potential PET-MAD-S 1.6 (80 atoms): 979 s on 8 vCPUs (AMD EPYC).", "r²SCAN+rVV10 climbing elastic band in our DFT code, with a search for lower electronic states at its top (80 atoms): 3,806 s on 16 vCPUs (AMD EPYC).", "single points in our DFT code, with searches for lower electronic states, by r²SCAN+rVV10, rev-vdW-DF2, RPBE, 4 runs (1 to 80 atoms): 29 to 2,487 s each on 16 vCPUs (AMD EPYC).", "HSE06+rVV10 single point in our DFT code, started from r²SCAN+rVV10's, with searches for lower electronic states, 4 runs (1 to 80 atoms): 16 to 160 s each on one H200.", "single points in our DFT code, with searches for lower electronic states, by r²SCAN+rVV10 (79 atoms): 267 s on 16 vCPUs (AMD EPYC).", "r²SCAN+rVV10 relaxation of the solid metal in our DFT code (1 atoms): 9 s on 8 vCPUs (AMD EPYC)."]}